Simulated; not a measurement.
{"formula": "CaPt3Al6", "space_group": "P2_1/m", "property": "optical response and colour of a metal", "method": {"name": "r²SCAN", "program": "dft", "known_error": "In our tests on 21 metals, its reflectance near 633 nm missed the measured one by 4 percentage points in the median, but by 19 to 28 in copper, TiN and AuAl₂, and in an earlier test by 38 in VN."}, "notes": ["The spectrum is that of independent particles, without local fields or spin–orbit coupling. The free electrons' damping isn't calculated, but taken as 0.1 eV. The transitions between bands are smeared by 0.1 eV, and their lifetimes, which would smooth peaks and dips, are left out.", "A reflectance is a flat surface's at normal incidence, and the colour is that of its mirror reflection in daylight. They and ε are means over polarisations. The film is free-standing and has that mean ε, and the sunlight is AM1.5G. The sphere is far smaller than the wavelength, and a value for a range is a mean over photon energy.", "The lowest plasmon is taken as the first energy at which ε₁ rises through zero with an ε₂ under 2, or under 5 if that zero is sharp. The strongest peak of energy loss can lie far higher. Over 8 eV ε₁ often grazes zero, so the plasmon can be many eV wide, and another zero could have counted. Its energy hasn't been tested against measurement."], "structure": {"cell": {"a": 8.397, "b": 4.27, "c": 9.788, "beta": 93.41}, "sites": [["Ca", "2e", 0.0467, 0.25, 0.3073], ["Pt", "2e", 0.1684, 0.25, 0.876], ["Pt", "2e", 0.3774, 0.25, 0.1533], ["Pt", "2e", 0.7212, 0.25, 0.4845], ["Al", "2e", 0.2081, 0.25, 0.624], ["Al", "2e", 0.4248, 0.25, 0.42], ["Al", "2e", 0.4681, 0.25, 0.9147], ["Al", "2e", 0.6834, 0.25, 0.2176], ["Al", "2e", 0.6992, 0.25, 0.7338], ["Al", "2e", 0.8852, 0.25, 0.979]], "relaxed_in": "r²SCAN", "starting_structure": "a calculated one from the Alexandria database"}, "values": {"unscreened_plasma_energy_of_free_electrons_eV": 4.03, "least_unscreened_plasma_energy_over_polarisations_eV": 2.97, "polarisation_of_plasmon_and_onset": "in the direction in which the crystal conducts best", "lowest_plasmon_eV": 16.13, "interband_onset_eV": null, "reflectance_percent": {"450 nm": 42, "550 nm": 49, "633 nm": 55, "650 nm": 55}, "permittivity_at_633_nm": {"ε1": -1.5, "ε2": 15}, "interband_ε2": {"0.5 eV": 64, "0.75 eV": 38, "1 eV": 28, "1.25 eV": 19, "1.5 eV": 17, "2 eV": 15, "3 eV": 10, "5 eV": 7.8}, "plasmonic_quality_−ε1/ε2_at_633_nm": 0.1, "colour_CIELAB": {"L*": 76, "a*": 3, "b*": 9, "C*": 9}, "sunlight_absorbed_by_an_opaque_piece_percent": 43, "daylight_through_a_10_nm_film_percent": 34, "width_of_hyperbolic_range_eV": 0.0, "absorption_of_a_small_sphere_in_water_um2_per_um3": {"400 to 700 nm": 21, "700 to 1350 nm": 6.4}, "mean_interband_ε2_from_800_to_2500_nm": 30}, "ground_state": {"method": "r²SCAN", "program": "dft", "energy_above_hull_meV_per_atom": 67, "magnetic_order": "none"}, "notes_on_the_results": {"notes": ["The free electrons' plasma energy is 4.03 eV (5.1 along b, 3.7 at 14° from c and 3.0 at 17° from a). The plasmon is given for light polarised in the direction in which the crystal conducts best. That polarisation's ε₁ first rises through zero at 2.60 eV, but with an ε₂ of 8.2 that is too damped to count as a plasmon. The lowest zero that is sharp, or has little loss, is the plasmon at 16.13 eV.", "For light polarised in the direction in which the crystal conducts best, the ε₂ of the transitions between bands is already over 1 at 0.3 eV, the lowest energy that is looked at, so no onset is given. A clear window, in which it stays under 1 just above the plasmon, is looked for only where the plasmon lies under 5 eV.", "At 633 nm, by axis, ε is −6.7 + 11i at 38° from c, −4.7 + 13i along b and 7.0 + 20i at 41° from a. Depending on the polarisation, the reflectance runs from 50 to 59%, a contrast of 9 points.", "The absorption of a small sphere of it in water has no strong, clear peak between 0.5 and 5 eV, but rises to 62 μm² per μm³ by 5 eV. The sphere's plasmon needs ε₁ near −3.5 and a small ε₂.", "From 1.16 eV to 2.98 eV, ε₁ is negative for one polarisation and positive for another, and that is the widest of several such stretches. But to count as hyperbolic it has to be larger in size than ε₂ in both, and no such range is 0.05 eV wide. Within that stretch it comes nearest at 1.76 eV, where ε is −9.1 + 15i at 35° from c and 8.6 + 16i at 38° from a."]}, "run_times": {"this_property": ["r²SCAN single point with independent-particle optics (20 atoms, 192 k-points, 96-point k-mesh for the optics, 227 bands, k·p interpolation between the k-points): 2.0 min on 16 vCPUs (Intel Xeon)."]}}